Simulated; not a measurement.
{"material": "PtSn on GaN(0001)", "family": "contacts to nitride semiconductors", "design": {"semiconductor": "GaN", "face": "(0001)", "contact": "PtSn"}, "name": "PtSn on GaN(0001)", "semiconductor": "GaN", "semiconductor_face": "(0001)", "contact": "PtSn", "contact_structure": "relaxed from COD 1539840", "contact_space_group": "P6_3/mmc", "spin": "none, so any magnetic order is left out", "terminating_element": null, "segregated_element": null, "method": "Periodic cells of alternating semiconductor and contact, each with two interfaces and its own orientation of the contact, which takes the strain. The learned potential PET-MAD chose each cell's endings and arrangement. Our DFT code then relaxed all but the semiconductor's middle in r²SCAN (PAW, 480 eV). A barrier joins r²SCAN's Fermi level to the bulk's HSE06 band edges through the electrostatic potential in that middle, with spin–orbit coupling in the valence edge. It is the named face's, and the interface energy is the mean of that face's and the opposite one's. The interface energy is against the bulk semiconductor and the strained contact, whose strain energy is the learned potential's, at the chemical potentials given, which are in the middle of any range that is left free, and against the pure element for any added atoms. That with no reservoir has each cell at the potentials that favour it least, of those that the two crystals allow. A relaxation has settled once its forces are under 0.12 eV/Å and the next step promises under 0.03 eV, or once they are under 0.35 eV/Å and two steps have gained under 0.03 eV.", "check_against_measurements": {"summary": "This method failed its comparison with measurements on such contacts. Against published electron barriers of 13 contacts on GaN and AlN, it was 1.16 eV off (root mean square), though studies of n-type and p-type layers differ by more than that among themselves. Within one study, the difference between two contacts was 1.00 eV off, which is worse than the 0.42 eV of predicting none. AlGaN₂, BN, most compounds and interface energies are unchecked. That comparison came before the search was made to favour stoichiometric faces, and a rerun of most of its cases was still worse than predicting none. The calculated gaps of GaN and AlN are 3.15 and 5.61 eV, against a measured 3.43 (Liu et al., MRS Proceedings) and 6.02 (Physical Review B 82, 075208, 2010). So these values are this method's, and aren't known to be a real contact's.", "properties": {}}, "notes": ["on this polar face the barrier is rough, as the potential's slope in the semiconductor's middle is followed in a straight line to the face", "every interface is clean and at 0 K; the search lets the outer 3 to 4 Å of each crystal mix, which for a reactive metal can take up most or all of the contact, as that may be only 11 Å thick", "the search is short and can miss the lowest arrangement, and the barriers have no image lowering or band bending", "the k-mesh is shifted to leave out the zone's centre, so states at a band's very edge aren't sampled; a negative barrier means that the Fermi level lies in the band, and its size is rough", "VASP supplied the band edges' small steps from the k-mesh to the true extrema, and the spin–orbit shift", "in choosing the cells, any more or less N than a stoichiometric face has was priced at whichever end of the semiconductor's range of chemical potentials favours it least", "the search could add or remove outer atoms, so the element that meets the contact needn't be the one that usually ends this face"], "electron_barrier_eV": 1.12, "hole_barrier_eV": 2.03, "hse06_band_gap_eV": 3.15, "interface_energy_J_per_m2": 1.75, "interface_energy_with_no_reservoir_J_per_m2": 2.1, "values_are": "means over the cells", "cells_without_a_result": 0, "barrier_standard_error_eV": 0.19, "barrier_standard_error_is": "from the 0.27 eV by which such a contact's cells usually scatter", "chemical_potentials_against_the_elements_eV": {"Ga": -0.65, "N": -0.65, "Pt": -0.67, "Sn": -0.67}, "cells": [{"contact_face": "(10-10)", "contact_strains_percent": [2.8, 0.8], "area_angstrom2": 70.4, "formula": "Ga67N64Pt24Sn20", "electron_barrier_eV": 1.1, "hole_barrier_eV": 2.05, "interface_energy_J_per_m2": 1.65, "rough_electron_barrier_at_the_opposite_face_eV": 1.93, "k_mesh": [6, 2, 1], "largest_force_eV_per_angstrom": 0.104, "relaxation_settled": true, "thickest_mixed_layer_angstrom": 0.0, "contact_atoms": 44, "contact_atoms_over_3.6_angstrom_from_the_semiconductors": 26, "structure_from_the_learned_potential": {"lattice_angstrom": [[0.0, 5.523, 0.0], [-12.754, 0.0, 0.0], [-3.66, -2.627, 34.759]], "species": ["Sn", "Sn", "Sn", "Pt", "Pt", "Pt", "Pt", "Pt", "Pt", "Ga", "Sn", "Sn", "Ga", "Ga", "N", "N", "N", "N", "N", "N", "N", "N", "Ga", "Ga", "Ga", "Ga", "Ga", "Ga", "Ga", "Ga", "N", "N", "N", "N", "N", "N", "N", "N", "Ga", "Ga", "Ga", "Ga", "Ga", "Ga", "Ga", "Ga", "N", "N", "N", "N", "N", "N", "N", "N", "Ga", "Ga", "Ga", "Ga", "Ga", "Ga", "Ga", "Ga", "N", "N", "N", "N", "N", "N", "N", "N", "Ga", "Ga", "Ga", "Ga", "Ga", "Ga", "Ga", "Ga", "N", "N", "N", "N", "N", "N", "N", "N", "Ga", "Ga", "Ga", "Ga", "Ga", "Ga", "Ga", "Ga", "N", "N", "N", "N", "N", "N", "N", "N", "Ga", "Ga", "Ga", "Ga", "Ga", "Ga", "Ga", "Ga", "N", "N", "N", "N", "N", "N", "N", "N", "Ga", "Ga", "Ga", "Ga", "Ga", "Ga", "Ga", "Ga", "N", "N", "N", "N", "N", "N", "N", "N", "Ga", "Ga", "Ga", "Ga", "Ga", "Ga", "Ga", "Ga", "Pt", "Pt", "Pt", "Pt", "Pt", "Pt", "Sn", "Sn", "Sn", "Sn", "Sn", "Sn", "Pt", "Pt", "Pt", "Pt", "Pt", "Pt", "Sn", "Sn", "Sn", "Sn", "Sn", "Sn", "Pt", "Pt", "Pt", "Pt", "Pt", "Pt", "Sn", "Sn", "Sn"], "cartesian_positions_angstrom": [[-4.749, 1.758, -12.697], [-9.07, 1.739, -12.576], [-0.592, 1.738, -12.452], [-6.833, 3.179, -11.627], [-6.822, 0.338, -11.612], [-2.807, 0.368, -11.442], [-2.804, 3.108, -11.41], [-11.169, 0.301, -11.409], [-11.173, 3.121, -11.392], [-4.787, 4.519, -10.345], [-0.746, 4.51, -10.287], [-8.845, 4.499, -10.3], [-6.504, 1.778, -9.752], [-11.173, 1.631, -9.384], [-4.8, 4.571, -8.303], [-1.467, 4.603, -8.213], [-8.082, 4.593, -8.171], [-12.607, 1.846, -8.054], [-9.701, 1.845, -8.051], [-3.158, 1.846, -8.148], [-6.41, 1.823, -7.946], [-11.154, 4.648, -7.96], [-3.151, 5.538, -7.668], [-1.559, 2.724, -7.609], [-6.394, 5.418, -7.515], [-4.685, 2.755, -7.508], [-8.093, 2.768, -7.467], [-12.716, 0.021, -7.386], [-9.607, 0.023, -7.379], [-11.178, 2.92, -7.235], [-9.544, 0.015, -5.444], [-11.16, 2.783, -5.356], [-6.373, -0.034, -5.554], [-7.984, 2.764, -5.522], [-3.188, -0.027, -5.613], [-4.778, 2.76, -5.54], [-0.022, 0.016, -5.451], [-1.582, 2.763, -5.577], [-11.166, 4.646, -4.831], [-0.033, 1.855, -4.851], [-7.96, 4.597, -4.858], [-9.556, 1.848, -4.834], [-4.758, 4.594, -4.895], [-6.368, 1.831, -4.908], [-1.617, 4.586, -4.895], [-3.17, 1.819, -4.931], [-11.16, 4.602, -2.917], [0.0, 1.841, -2.917], [-7.971, 4.602, -2.917], [-9.565, 1.841, -2.917], [-4.783, 4.602, -2.917], [-6.377, 1.841, -2.917], [-1.594, 4.602, -2.917], [-3.188, 1.841, -2.917], [-9.565, 0.0, -2.277], [-11.16, 2.761, -2.277], [-6.377, 0.0, -2.277], [-7.971, 2.761, -2.277], [-3.188, 0.0, -2.277], [-4.783, 2.761, -2.277], [0.0, 0.0, -2.277], [-1.594, 2.761, -2.277], [-9.565, 0.0, -0.32], [-11.16, 2.761, -0.32], [-6.377, 0.0, -0.32], [-7.971, 2.761, -0.32], [-3.188, 0.0, -0.32], [-4.783, 2.761, -0.32], [0.0, 0.0, -0.32], [-1.594, 2.761, -0.32], [-11.16, 4.602, 0.32], [0.0, 1.841, 0.32], [-7.971, 4.602, 0.32], [-9.565, 1.841, 0.32], [-4.783, 4.602, 0.32], [-6.377, 1.841, 0.32], [-1.594, 4.602, 0.32], [-3.188, 1.841, 0.32], [-11.16, 4.602, 2.277], [0.0, 1.841, 2.277], [-7.971, 4.602, 2.277], [-9.565, 1.841, 2.277], [-4.783, 4.602, 2.277], [-6.377, 1.841, 2.277], [-1.594, 4.602, 2.277], [-3.188, 1.841, 2.277], [-9.565, 0.0, 2.917], [-11.16, 2.761, 2.917], [-6.377, 0.0, 2.917], [-7.971, 2.761, 2.917], [-3.188, 0.0, 2.917], [-4.783, 2.761, 2.917], [0.0, 0.0, 2.917], [-1.594, 2.761, 2.917], [-9.567, -0.001, 4.873], [-11.161, 2.759, 4.873], [-6.378, -0.003, 4.876], [-7.973, 2.761, 4.882], [-3.19, -0.0, 4.873], [-4.783, 2.761, 4.882], [-0.002, 0.002, 4.879], [-1.596, 2.759, 4.874], [-11.159, 4.599, 5.499], [-0.002, 1.847, 5.51], [-7.975, 4.608, 5.505], [-9.571, 1.837, 5.504], [-4.781, 4.606, 5.506], [-6.377, 1.836, 5.501], [-1.598, 4.598, 5.499], [-3.185, 1.838, 5.506], [-1.6, 4.594, 7.455], [-11.159, 4.594, 7.456], [-7.982, 4.613, 7.47], [-4.776, 4.611, 7.472], [-9.572, 1.833, 7.468], [-3.188, 1.834, 7.471], [-0.003, 1.855, 7.475], [-6.378, 1.827, 7.47], [-7.979, 2.768, 8.049], [-4.781, 2.767, 8.059], [-0.004, -0.002, 8.05], [-6.378, 5.504, 8.104], [-11.153, 2.766, 8.109], [-1.607, 2.766, 8.111], [-9.589, 5.519, 8.113], [-3.17, 5.52, 8.114], [-0.007, 5.526, 9.982], [-7.958, 2.776, 10.006], [-4.811, 2.774, 10.02], [-11.124, 2.759, 10.088], [-3.138, 5.51, 10.085], [-9.625, 5.51, 10.087], [-1.637, 2.758, 10.091], [-6.378, 5.494, 10.104], [-6.389, 1.831, 10.556], [-0.004, 1.845, 10.67], [-3.248, 1.837, 10.738], [-9.512, 1.838, 10.73], [-11.243, 4.596, 10.794], [-1.524, 4.595, 10.798], [-8.016, 4.611, 10.77], [-4.741, 4.611, 10.782], [0.012, 0.469, 12.849], [0.006, 3.333, 12.826], [-4.152, 3.275, 12.918], [-8.514, 3.272, 12.911], [-4.183, 0.522, 12.909], [-8.485, 0.533, 12.897], [-6.329, 1.884, 13.863], [-2.037, 1.886, 13.923], [-10.666, 1.893, 13.86], [0.009, 4.651, 15.211], [-4.206, 4.644, 15.217], [-8.459, 4.646, 15.199], [-2.1, 3.259, 16.322], [-6.327, 3.257, 16.27], [-10.61, 3.263, 16.255], [-2.109, 0.503, 16.321], [-6.328, 0.506, 16.28], [-10.6, 0.506, 16.249], [0.037, 1.875, 17.396], [-4.225, 1.883, 17.477], [-8.468, 1.89, 17.351], [-2.14, 4.64, 18.713], [-6.3, 4.638, 18.665], [-10.604, 4.648, 18.639], [-4.236, 3.254, 19.887], [-8.448, 3.262, 19.722], [0.012, 3.267, 19.764], [-4.232, 0.493, 19.888], [-8.447, 0.505, 19.715], [0.009, 0.495, 19.776], [-2.082, 1.872, 20.939], [-6.374, 1.865, 20.986], [-10.591, 1.892, 20.762]]}, "structure_relaxed_in_r2scan": {"lattice_angstrom": [[0.0, 5.523, 0.0], [-12.754, 0.0, 0.0], [-3.623, -2.616, 34.748]], "species": ["Sn", "Sn", "Sn", "Pt", "Pt", "Pt", "Pt", "Pt", "Pt", "Ga", "Sn", "Sn", "Ga", "Ga", "N", "N", "N", "N", "N", "N", "N", "N", "Ga", "Ga", "Ga", "Ga", "Ga", "Ga", "Ga", "Ga", "N", "N", "N", "N", "N", "N", "N", "N", "Ga", "Ga", "Ga", "Ga", "Ga", "Ga", "Ga", "Ga", "N", "N", "N", "N", "N", "N", "N", "N", "Ga", "Ga", "Ga", "Ga", "Ga", "Ga", "Ga", "Ga", "N", "N", "N", "N", "N", "N", "N", "N", "Ga", "Ga", "Ga", "Ga", "Ga", "Ga", "Ga", "Ga", "N", "N", "N", "N", "N", "N", "N", "N", "Ga", "Ga", "Ga", "Ga", "Ga", "Ga", "Ga", "Ga", "N", "N", "N", "N", "N", "N", "N", "N", "Ga", "Ga", "Ga", "Ga", "Ga", "Ga", "Ga", "Ga", "N", "N", "N", "N", "N", "N", "N", "N", "Ga", "Ga", "Ga", "Ga", "Ga", "Ga", "Ga", "Ga", "N", "N", "N", "N", "N", "N", "N", "N", "Ga", "Ga", "Ga", "Ga", "Ga", "Ga", "Ga", "Ga", "Pt", "Pt", "Pt", "Pt", "Pt", "Pt", "Sn", "Sn", "Sn", "Sn", "Sn", "Sn", "Pt", "Pt", "Pt", "Pt", "Pt", "Pt", "Sn", "Sn", "Sn", "Sn", "Sn", "Sn", "Pt", "Pt", "Pt", "Pt", "Pt", "Pt", "Sn", "Sn", "Sn"], "cartesian_positions_angstrom": [[-4.775, 1.762, -12.696], [-9.079, 1.726, -12.585], [-0.584, 1.739, -12.442], [-6.851, 3.179, -11.622], [-6.826, 0.33, -11.601], [-2.82, 0.375, -11.447], [-2.817, 3.111, -11.413], [-11.167, 0.29, -11.404], [-11.165, 3.119, -11.377], [-4.806, 4.529, -10.334], [-0.76, 4.517, -10.304], [-8.85, 4.5, -10.294], [-6.498, 1.783, -9.762], [-11.16, 1.618, -9.384], [-4.791, 4.574, -8.307], [-1.465, 4.602, -8.221], [-8.085, 4.597, -8.168], [-12.602, 1.848, -8.055], [-9.702, 1.849, -8.037], [-3.155, 1.842, -8.148], [-6.406, 1.822, -7.95], [-11.152, 4.652, -7.954], [-3.144, 5.534, -7.673], [-1.554, 2.721, -7.62], [-6.395, 5.419, -7.525], [-4.683, 2.754, -7.515], [-8.09, 2.77, -7.472], [-12.717, 0.022, -7.39], [-9.607, 0.025, -7.37], [-11.178, 2.921, -7.234], [-9.544, 0.014, -5.433], [-11.161, 2.783, -5.352], [-6.372, -0.035, -5.557], [-7.983, 2.762, -5.52], [-3.186, -0.026, -5.611], [-4.776, 2.76, -5.539], [-0.021, 0.014, -5.448], [-1.58, 2.763, -5.578], [-11.167, 4.645, -4.834], [-0.033, 1.854, -4.854], [-7.957, 4.596, -4.862], [-9.556, 1.849, -4.837], [-4.758, 4.594, -4.9], [-6.367, 1.83, -4.915], [-1.616, 4.586, -4.898], [-3.169, 1.821, -4.938], [-11.16, 4.602, -2.917], [0.0, 1.841, -2.917], [-7.971, 4.602, -2.917], [-9.565, 1.841, -2.917], [-4.783, 4.602, -2.917], [-6.377, 1.841, -2.917], [-1.594, 4.602, -2.917], [-3.188, 1.841, -2.917], [-9.565, 0.0, -2.277], [-11.16, 2.761, -2.277], [-6.377, 0.0, -2.277], [-7.971, 2.761, -2.277], [-3.188, 0.0, -2.277], [-4.783, 2.761, -2.277], [0.0, 0.0, -2.277], [-1.594, 2.761, -2.277], [-9.565, 0.0, -0.32], [-11.16, 2.761, -0.32], [-6.377, 0.0, -0.32], [-7.971, 2.761, -0.32], [-3.188, 0.0, -0.32], [-4.783, 2.761, -0.32], [0.0, 0.0, -0.32], [-1.594, 2.761, -0.32], [-11.16, 4.602, 0.32], [0.0, 1.841, 0.32], [-7.971, 4.602, 0.32], [-9.565, 1.841, 0.32], [-4.783, 4.602, 0.32], [-6.377, 1.841, 0.32], [-1.594, 4.602, 0.32], [-3.188, 1.841, 0.32], [-11.16, 4.602, 2.277], [0.0, 1.841, 2.277], [-7.971, 4.602, 2.277], [-9.565, 1.841, 2.277], [-4.783, 4.602, 2.277], [-6.377, 1.841, 2.277], [-1.594, 4.602, 2.277], [-3.188, 1.841, 2.277], [-9.565, 0.0, 2.917], [-11.16, 2.761, 2.917], [-6.377, 0.0, 2.917], [-7.971, 2.761, 2.917], [-3.188, 0.0, 2.917], [-4.783, 2.761, 2.917], [0.0, 0.0, 2.917], [-1.594, 2.761, 2.917], [-9.567, 0.001, 4.871], [-11.161, 2.761, 4.872], [-6.378, -0.001, 4.873], [-7.973, 2.763, 4.88], [-3.19, 0.001, 4.872], [-4.784, 2.763, 4.879], [-0.002, 0.004, 4.878], [-1.596, 2.761, 4.872], [-11.159, 4.601, 5.504], [-0.002, 1.849, 5.513], [-7.975, 4.609, 5.51], [-9.571, 1.84, 5.508], [-4.783, 4.608, 5.51], [-6.378, 1.837, 5.508], [-1.599, 4.601, 5.504], [-3.187, 1.84, 5.51], [-1.6, 4.598, 7.455], [-11.161, 4.599, 7.455], [-7.981, 4.615, 7.469], [-4.779, 4.614, 7.468], [-9.574, 1.838, 7.465], [-3.189, 1.839, 7.466], [-0.004, 1.858, 7.473], [-6.381, 1.829, 7.467], [-7.979, 2.77, 8.067], [-4.784, 2.77, 8.076], [-0.004, 0.002, 8.063], [-6.378, 5.505, 8.124], [-11.154, 2.769, 8.12], [-1.608, 2.768, 8.121], [-9.587, 5.522, 8.124], [-3.175, 5.523, 8.122], [-0.007, 5.525, 9.994], [-7.959, 2.772, 10.013], [-4.814, 2.771, 10.022], [-11.128, 2.76, 10.09], [-3.139, 5.515, 10.08], [-9.625, 5.512, 10.085], [-1.635, 2.758, 10.092], [-6.377, 5.488, 10.108], [-6.389, 1.829, 10.6], [-0.004, 1.848, 10.681], [-3.252, 1.842, 10.759], [-9.515, 1.84, 10.746], [-11.231, 4.6, 10.814], [-1.539, 4.599, 10.799], [-8.017, 4.611, 10.795], [-4.738, 4.608, 10.811], [0.016, 0.444, 12.838], [0.014, 3.334, 12.839], [-4.128, 3.26, 12.922], [-8.515, 3.249, 12.905], [-4.167, 0.519, 12.923], [-8.481, 0.535, 12.905], [-6.317, 1.889, 13.802], [-2.02, 1.876, 13.881], [-10.672, 1.882, 13.814], [-0.005, 4.66, 15.217], [-4.216, 4.64, 15.198], [-8.47, 4.635, 15.174], [-2.108, 3.256, 16.274], [-6.334, 3.255, 16.227], [-10.625, 3.259, 16.208], [-2.126, 0.504, 16.281], [-6.341, 0.505, 16.238], [-10.602, 0.507, 16.201], [0.025, 1.868, 17.397], [-4.244, 1.882, 17.493], [-8.474, 1.894, 17.349], [-2.149, 4.635, 18.683], [-6.289, 4.634, 18.627], [-10.594, 4.646, 18.609], [-4.241, 3.255, 19.896], [-8.428, 3.263, 19.718], [0.009, 3.266, 19.74], [-4.236, 0.49, 19.891], [-8.428, 0.508, 19.699], [0.007, 0.493, 19.756], [-2.08, 1.868, 20.93], [-6.37, 1.869, 20.99], [-10.586, 1.893, 20.748]]}}, {"contact_face": "(0001)", "contact_strains_percent": [1.9, 1.9], "area_angstrom2": 61.6, "formula": "Ga63N63Pt22Sn24", "electron_barrier_eV": 1.13, "hole_barrier_eV": 2.02, "interface_energy_J_per_m2": 1.84, "rough_electron_barrier_at_the_opposite_face_eV": 1.67, "k_mesh": [4, 4, 1], "largest_force_eV_per_angstrom": 0.066, "relaxation_settled": true, "thickest_mixed_layer_angstrom": 0.0, "contact_atoms": 46, "contact_atoms_over_3.6_angstrom_from_the_semiconductors": 33, "structure_from_the_learned_potential": {"lattice_angstrom": [[-1.594, 8.284, 0.0], [-6.377, -5.523, 0.0], [2.389, -2.3, 39.644]], "species": ["Sn", "Sn", "Sn", "Sn", "Pt", "Pt", "Pt", "Pt", "Sn", "Pt", "Sn", "Sn", "Sn", "N", "N", "N", "N", "N", "N", "N", "Ga", "Ga", "Ga", "Ga", "Ga", "Ga", "Ga", "N", "N", "N", "N", "N", "N", "N", "Ga", "Ga", "Ga", "Ga", "Ga", "Ga", "Ga", "N", "N", "N", "N", "N", "N", "N", "Ga", "Ga", "Ga", "Ga", "Ga", "Ga", "Ga", "N", "N", "N", "N", "N", "N", "N", "Ga", "Ga", "Ga", "Ga", "Ga", "Ga", "Ga", "N", "N", "N", "N", "N", "N", "N", "Ga", "Ga", "Ga", "Ga", "Ga", "Ga", "Ga", "N", "N", "N", "N", "N", "N", "N", "Ga", "Ga", "Ga", "Ga", "Ga", "Ga", "Ga", "N", "N", "N", "N", "N", "N", "N", "Ga", "Ga", "Ga", "Ga", "Ga", "Ga", "Ga", "N", "N", "N", "N", "N", "N", "N", "Ga", "Ga", "Ga", "Ga", "Ga", "Ga", "Ga", "N", "N", "Ga", "N", "N", "N", "N", "N", "Ga", "Ga", "Ga", "Ga", "Ga", "Ga", "Pt", "Sn", "Sn", "Sn", "Sn", "Pt", "Pt", "Pt", "Pt", "Sn", "Sn", "Sn", "Sn", "Pt", "Pt", "Pt", "Pt", "Sn", "Sn", "Sn", "Sn", "Pt", "Pt", "Pt", "Pt", "Sn", "Sn", "Sn", "Sn", "Pt", "Pt", "Pt", "Pt"], "cartesian_positions_angstrom": [[-6.355, 2.755, -15.548], [-3.182, 5.53, -15.509], [-5.584, -1.359, -15.553], [-2.403, 1.363, -15.544], [-6.933, 0.549, -14.082], [-6.376, -3.681, -14.198], [-3.387, -0.762, -14.083], [-4.028, 2.968, -14.07], [-1.672, 3.321, -12.811], [-3.186, 5.522, -12.873], [-4.253, -2.975, -12.812], [-0.442, -0.351, -12.812], [-4.78, 0.913, -12.39], [-1.584, 2.824, -10.707], [-0.055, -0.025, -10.708], [-6.256, 0.042, -10.681], [-4.728, -2.799, -10.709], [-3.185, 5.521, -10.67], [-4.802, 2.64, -10.681], [-3.279, 0.079, -10.681], [-6.374, -3.682, -10.131], [-1.53, 4.693, -10.084], [-3.169, 1.871, -9.998], [-4.76, -0.951, -9.997], [-6.408, 1.841, -9.997], [-4.731, 4.504, -10.084], [-1.698, -0.914, -10.085], [-6.374, -3.681, -8.152], [-1.575, 4.621, -8.117], [-4.778, -0.943, -8.055], [-6.396, 1.851, -8.055], [-4.773, 4.58, -8.117], [-3.167, 1.855, -8.055], [-1.616, -0.915, -8.117], [-4.781, 2.76, -7.447], [-3.188, 0.003, -7.447], [-1.57, 2.781, -7.469], [-4.774, -2.789, -7.468], [-6.372, 0.002, -7.447], [-3.186, 5.524, -7.484], [-0.026, 0.011, -7.468], [-4.781, -2.771, -5.513], [-6.376, 0.001, -5.498], [-3.188, 0.0, -5.498], [-4.781, 2.761, -5.498], [-0.008, 0.004, -5.513], [-1.585, 2.767, -5.513], [-3.187, 5.523, -5.522], [-6.375, -3.681, -4.867], [-1.594, 4.606, -4.87], [-4.782, -0.925, -4.871], [-6.38, 1.844, -4.871], [-1.594, -0.923, -4.87], [-3.182, 1.844, -4.871], [-4.778, 4.603, -4.87], [-6.377, -3.682, -2.917], [-1.594, 4.602, -2.917], [-4.783, -0.92, -2.917], [-6.377, 1.841, -2.917], [-1.594, -0.92, -2.917], [-3.188, 1.841, -2.917], [-4.783, 4.602, -2.917], [-4.783, -2.761, -2.277], [-6.377, 0.0, -2.277], [-3.188, 0.0, -2.277], [-4.783, 2.761, -2.277], [0.0, 0.0, -2.277], [-1.594, 2.761, -2.277], [-3.188, 5.522, -2.277], [-4.783, -2.761, -0.32], [-6.377, 0.0, -0.32], [-3.188, 0.0, -0.32], [-4.783, 2.761, -0.32], [0.0, 0.0, -0.32], [-1.594, 2.761, -0.32], [-3.188, 5.522, -0.32], [-6.377, -3.682, 0.32], [-1.594, 4.602, 0.32], [-4.783, -0.92, 0.32], [-6.377, 1.841, 0.32], [-1.594, -0.92, 0.32], [-3.188, 1.841, 0.32], [-4.783, 4.602, 0.32], [-6.377, -3.682, 2.277], [-1.594, 4.602, 2.277], [-4.783, -0.92, 2.277], [-6.377, 1.841, 2.277], [-1.594, -0.92, 2.277], [-3.188, 1.841, 2.277], [-4.783, 4.602, 2.277], [-4.783, -2.761, 2.917], [-6.377, 0.0, 2.917], [-3.188, 0.0, 2.917], [-4.783, 2.761, 2.917], [0.0, 0.0, 2.917], [-1.594, 2.761, 2.917], [-3.188, 5.522, 2.917], [-4.784, -2.772, 4.878], [-6.378, -0.001, 4.881], [-3.181, 0.001, 4.878], [-4.775, 2.766, 4.878], [-0.006, 0.006, 4.878], [-1.599, 2.753, 4.878], [-3.198, 5.527, 4.878], [-6.38, -3.677, 5.516], [-1.609, 4.595, 5.483], [-4.77, -0.929, 5.482], [-6.377, 1.856, 5.482], [-1.591, -0.92, 5.516], [-3.191, 1.837, 5.517], [-4.783, 4.602, 5.522], [-4.762, -0.934, 7.436], [-1.618, 4.588, 7.437], [-6.38, 1.866, 7.435], [-3.198, 1.83, 7.494], [-4.785, 4.602, 7.5], [-6.385, -3.67, 7.492], [-1.584, -0.923, 7.493], [-6.379, 0.0, 7.943], [-3.181, 5.518, 8.116], [-3.189, -0.016, 8.106], [-7.961, 2.771, 8.106], [-1.611, 2.767, 8.107], [-4.794, 2.756, 8.115], [-4.786, -2.751, 8.115], [-6.382, -0.001, 9.836], [-3.193, -0.041, 10.091], [-1.574, -0.927, 10.736], [-1.634, 2.78, 10.093], [-3.164, 5.507, 10.103], [-4.816, 2.743, 10.102], [-4.788, -2.728, 10.101], [-7.943, 2.781, 10.089], [-1.515, 4.652, 10.694], [-4.874, -0.873, 10.69], [-3.213, 1.82, 10.733], [-6.382, 1.742, 10.689], [-4.788, 4.602, 10.736], [-6.388, -3.658, 10.733], [-6.38, -0.005, 12.769], [-3.857, 0.899, 13.243], [-6.854, -2.635, 13.238], [-4.777, 4.607, 13.414], [-8.41, 1.746, 13.239], [-2.287, 4.88, 14.517], [-4.665, -1.642, 14.508], [-5.818, 2.309, 14.498], [-1.595, 0.928, 14.72], [-2.334, -1.44, 15.934], [-5.55, -4.059, 15.932], [-3.266, 2.753, 15.934], [-6.374, 0.004, 15.957], [-4.758, -1.83, 17.296], [-1.593, 0.92, 17.395], [-5.598, 2.319, 17.283], [-2.391, 5.037, 17.301], [-3.993, 0.47, 18.668], [-7.16, -2.297, 18.672], [-4.78, 4.605, 18.672], [-7.972, 1.831, 18.669], [-4.781, -1.844, 20.028], [-1.598, 0.92, 20.076], [-5.578, 2.304, 20.007], [-2.391, 5.067, 20.03], [-2.39, -1.378, 21.408], [-5.587, -4.139, 21.406], [-3.182, 2.772, 21.406], [-6.371, -0.006, 21.393], [-4.807, -1.85, 22.766], [-1.592, 0.949, 22.794], [-5.581, 2.298, 22.709], [-2.369, 5.052, 22.767]]}, "structure_relaxed_in_r2scan": {"lattice_angstrom": [[-1.594, 8.284, 0.0], [-6.377, -5.523, 0.0], [2.402, -2.311, 39.669]], "species": ["Sn", "Sn", "Sn", "Sn", "Pt", "Pt", "Pt", "Pt", "Sn", "Pt", "Sn", "Sn", "Sn", "N", "N", "N", "N", "N", "N", "N", "Ga", "Ga", "Ga", "Ga", "Ga", "Ga", "Ga", "N", "N", "N", "N", "N", "N", "N", "Ga", "Ga", "Ga", "Ga", "Ga", "Ga", "Ga", "N", "N", "N", "N", "N", "N", "N", "Ga", "Ga", "Ga", "Ga", "Ga", "Ga", "Ga", "N", "N", "N", "N", "N", "N", "N", "Ga", "Ga", "Ga", "Ga", "Ga", "Ga", "Ga", "N", "N", "N", "N", "N", "N", "N", "Ga", "Ga", "Ga", "Ga", "Ga", "Ga", "Ga", "N", "N", "N", "N", "N", "N", "N", "Ga", "Ga", "Ga", "Ga", "Ga", "Ga", "Ga", "N", "N", "N", "N", "N", "N", "N", "Ga", "Ga", "Ga", "Ga", "Ga", "Ga", "Ga", "N", "N", "N", "N", "N", "N", "N", "Ga", "Ga", "Ga", "Ga", "Ga", "Ga", "Ga", "N", "N", "Ga", "N", "N", "N", "N", "N", "Ga", "Ga", "Ga", "Ga", "Ga", "Ga", "Pt", "Sn", "Sn", "Sn", "Sn", "Pt", "Pt", "Pt", "Pt", "Sn", "Sn", "Sn", "Sn", "Pt", "Pt", "Pt", "Pt", "Sn", "Sn", "Sn", "Sn", "Pt", "Pt", "Pt", "Pt", "Sn", "Sn", "Sn", "Sn", "Pt", "Pt", "Pt", "Pt"], "cartesian_positions_angstrom": [[-6.373, 2.758, -15.562], [-3.206, 5.53, -15.516], [-5.602, -1.357, -15.568], [-2.425, 1.356, -15.547], [-6.94, 0.567, -14.103], [-6.388, -3.674, -14.191], [-3.394, -0.781, -14.108], [-4.033, 3.029, -14.11], [-1.719, 3.285, -12.795], [-3.183, 5.535, -12.882], [-4.262, -2.959, -12.806], [-0.406, -0.355, -12.798], [-4.782, 0.914, -12.372], [-1.589, 2.826, -10.706], [-0.058, -0.028, -10.706], [-6.257, 0.036, -10.685], [-4.724, -2.803, -10.713], [-3.184, 5.523, -10.649], [-4.805, 2.639, -10.688], [-3.278, 0.081, -10.681], [-6.374, -3.682, -10.136], [-1.534, 4.696, -10.08], [-3.172, 1.871, -9.992], [-4.759, -0.954, -9.997], [-6.412, 1.837, -9.997], [-4.727, 4.505, -10.082], [-1.703, -0.918, -10.08], [-6.376, -3.682, -8.156], [-1.575, 4.619, -8.113], [-4.778, -0.944, -8.056], [-6.396, 1.848, -8.057], [-4.775, 4.577, -8.114], [-3.171, 1.855, -8.053], [-1.618, -0.914, -8.112], [-4.784, 2.758, -7.445], [-3.19, 0.002, -7.446], [-1.571, 2.779, -7.469], [-4.777, -2.79, -7.469], [-6.372, -0.0, -7.446], [-3.187, 5.522, -7.486], [-0.025, 0.01, -7.47], [-4.782, -2.772, -5.512], [-6.375, 0.001, -5.496], [-3.189, 0.0, -5.496], [-4.782, 2.76, -5.496], [-0.008, 0.004, -5.512], [-1.585, 2.766, -5.512], [-3.188, 5.522, -5.521], [-6.376, -3.682, -4.868], [-1.595, 4.605, -4.872], [-4.783, -0.927, -4.872], [-6.382, 1.844, -4.872], [-1.596, -0.923, -4.872], [-3.183, 1.843, -4.872], [-4.779, 4.602, -4.872], [-6.377, -3.682, -2.917], [-1.594, 4.602, -2.917], [-4.783, -0.92, -2.917], [-6.377, 1.841, -2.917], [-1.594, -0.92, -2.917], [-3.188, 1.841, -2.917], [-4.783, 4.602, -2.917], [-4.783, -2.761, -2.277], [-6.377, 0.0, -2.277], [-3.188, 0.0, -2.277], [-4.783, 2.761, -2.277], [0.0, 0.0, -2.277], [-1.594, 2.761, -2.277], [-3.188, 5.522, -2.277], [-4.783, -2.761, -0.32], [-6.377, 0.0, -0.32], [-3.188, 0.0, -0.32], [-4.783, 2.761, -0.32], [0.0, 0.0, -0.32], [-1.594, 2.761, -0.32], [-3.188, 5.522, -0.32], [-6.377, -3.682, 0.32], [-1.594, 4.602, 0.32], [-4.783, -0.92, 0.32], [-6.377, 1.841, 0.32], [-1.594, -0.92, 0.32], [-3.188, 1.841, 0.32], [-4.783, 4.602, 0.32], [-6.377, -3.682, 2.277], [-1.594, 4.602, 2.277], [-4.783, -0.92, 2.277], [-6.377, 1.841, 2.277], [-1.594, -0.92, 2.277], [-3.188, 1.841, 2.277], [-4.783, 4.602, 2.277], [-4.783, -2.761, 2.917], [-6.377, 0.0, 2.917], [-3.188, 0.0, 2.917], [-4.783, 2.761, 2.917], [0.0, 0.0, 2.917], [-1.594, 2.761, 2.917], [-3.188, 5.522, 2.917], [-4.784, -2.77, 4.873], [-6.379, 0.001, 4.876], [-3.182, 0.002, 4.873], [-4.776, 2.768, 4.873], [-0.007, 0.007, 4.873], [-1.599, 2.755, 4.873], [-3.199, 5.528, 4.873], [-6.381, -3.676, 5.516], [-1.61, 4.596, 5.485], [-4.772, -0.928, 5.484], [-6.378, 1.858, 5.484], [-1.592, -0.92, 5.516], [-3.193, 1.838, 5.516], [-4.785, 4.603, 5.524], [-4.765, -0.93, 7.431], [-1.619, 4.59, 7.432], [-6.381, 1.869, 7.431], [-3.201, 1.831, 7.484], [-4.786, 4.605, 7.494], [-6.386, -3.665, 7.482], [-1.584, -0.921, 7.483], [-6.381, 0.002, 7.955], [-3.182, 5.52, 8.121], [-3.188, -0.016, 8.11], [-7.963, 2.777, 8.107], [-1.616, 2.767, 8.111], [-4.795, 2.758, 8.12], [-4.788, -2.748, 8.121], [-6.382, 0.005, 9.85], [-3.185, -0.041, 10.084], [-1.564, -0.926, 10.75], [-1.64, 2.775, 10.086], [-3.164, 5.508, 10.1], [-4.815, 2.749, 10.099], [-4.787, -2.726, 10.098], [-7.946, 2.793, 10.08], [-1.517, 4.644, 10.69], [-4.865, -0.87, 10.696], [-3.218, 1.815, 10.751], [-6.388, 1.758, 10.681], [-4.788, 4.606, 10.759], [-6.391, -3.647, 10.753], [-6.383, -0.023, 12.817], [-3.877, 0.883, 13.246], [-6.859, -2.635, 13.248], [-4.789, 4.594, 13.433], [-8.404, 1.72, 13.241], [-2.304, 4.872, 14.556], [-4.666, -1.683, 14.569], [-5.788, 2.308, 14.549], [-1.591, 0.905, 14.726], [-2.33, -1.439, 15.943], [-5.532, -4.06, 15.948], [-3.244, 2.75, 15.96], [-6.368, 0.014, 16.0], [-4.749, -1.816, 17.356], [-1.575, 0.939, 17.42], [-5.567, 2.334, 17.341], [-2.379, 5.076, 17.351], [-3.982, 0.48, 18.683], [-7.158, -2.278, 18.675], [-4.777, 4.614, 18.688], [-7.958, 1.848, 18.671], [-4.77, -1.829, 20.065], [-1.608, 0.932, 20.095], [-5.583, 2.311, 20.051], [-2.394, 5.073, 20.058], [-2.397, -1.388, 21.424], [-5.593, -4.144, 21.416], [-3.201, 2.761, 21.43], [-6.376, -0.005, 21.413], [-4.815, -1.864, 22.789], [-1.604, 0.918, 22.794], [-5.604, 2.281, 22.747], [-2.379, 5.022, 22.772]]}}], "notes_on_the_results": {"notes": ["the search could add or remove atoms at the chemical potentials given, as if from a reservoir, and the interface energy includes what that gained; had the two crystals been their only source, with pure elements left over, the same cells would give 2.10 J/m², or less if those elements reacted in turn"]}, "run_times": ["structure search with the learned potential PET-MAD, 2 runs (172 to 175 atoms): 691 to 876 s each on 16 vCPUs (AMD EPYC).", "r²SCAN relaxation in our DFT code, 2 runs (172 to 175 atoms): 186 to 253 s each on 16 vCPUs (Intel Xeon).", "r²SCAN single point in our DFT code (175 atoms): 871 s on 16 vCPUs (AMD EPYC).", "r²SCAN single point in our DFT code (172 atoms): 309 s on 16 vCPUs (AMD EPYC)."]}